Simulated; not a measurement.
{"material": "amorphous Si₇₃Al₂₀B₇ oxynitride with 65% N", "family": "silicate glasses and oxynitrides", "design": {"base": "Si", "second": "B", "second_percent": 7, "third": "Al", "third_percent": 20, "fourth": null, "fourth_percent": 0, "nitrogen": 65}, "nominal_atomic_percent": {"Al": 8.31, "B": 2.91, "N": 38.0, "O": 20.46, "Si": 30.32}, "method": "One cell of this glass, which learned potentials quenched from the melt and DFT then relaxed. One cell's values scatter about the glass's. Springs kept the hot anions from pairing. So fast a quench leaves more disorder than a real glass has, and the composition may really crystallise or unmix. VASP then calculated the cells in r²SCAN+rVV10 at one k-point, without spin. A cell counts as relaxed if no force is over 0.15 eV/Å. A learned potential proposes how the ions follow a strain or a field, and directions in which it slides are pinned. That can leave one cell's modulus a fifth too high. The moduli are Voigt's averages, an upper bound. Neighbours are counted within 1.32 times the cation's usual distance to its three nearest anions, and their means are over the cations. The mean bond length averages each kind of bond's median. The formation energy is from the elements' crystals and molecules, whose runs had their own cutoff and k-meshes, with no correction. The electrons' responses are plain r²SCAN's. The spectrum is of independent electrons on a finer mesh, with the empty bands raised by HSE06's shift. Tauc's line is fitted where α is 30,000 to 200,000 per cm, and no gap is given where it ends well below the cells' lowest transitions. The index is at 633 nm, from ε∞ in a finite field, with that spectrum's dispersion.", "check_against_measurements": {"summary": "Against measurements on dense films and bulk glasses of oxides and oxynitrides, this method's mean error, and its root-mean-square error in a change, were: density 1% low and 5% (45 cases); Young's modulus 18% low and 21% (29 cases); index 1% high and 3% (34 cases); dielectric constant κ 3% low and 37% (76 cases); Tauc gap 13% low and 23% (31 cases, and 1 with no value). Over amorphous materials of all sorts, they were 1% high and 2% for 50 bond lengths, and 1% high and 13% for 53 coordination numbers. No formation energy or thermal conductivity was compared.", "properties": {"density": {"bar": "met", "least_change_taken_as_resolved": "12%"}, "Young's modulus": {"bar": "missed, with an error in a change of 21% (23% among films), against a bar of 11% and 64% for predicting no change", "least_change_taken_as_resolved": "26%"}, "refractive index": {"bar": "missed, with an error in a change of 4.1% among films, against a bar of 3.5% and 19% for predicting no change", "least_change_taken_as_resolved": "7%"}, "dielectric constant κ": {"bar": "missed, with an error in a change of 37% (45% among films), against a bar of 15% and 90% for predicting no change", "least_change_taken_as_resolved": "57%"}, "Tauc gap": {"bar": "missed, with an error in a change of 23%, against a bar of 9% and 39% for predicting no change", "least_change_taken_as_resolved": "26%"}, "mean bond length": {"bar": "missed, with an error in a change of 2.7% among films, against a bar of 2% and 22% for predicting no change", "least_change_taken_as_resolved": "4%"}, "mean coordination number": {"bar": "missed, with an error in a change of 13% (15% among films), against a bar of 10% and 69% for predicting no change", "least_change_taken_as_resolved": "17%"}}}, "atoms_in_the_cell": {"Al": 8, "B": 3, "N": 39, "O": 20, "Si": 31}, "density_g_per_cm3": 2.966, "youngs_modulus_gpa": 213.932, "mean_coordination": 3.952, "mean_bond_length_angstrom": 1.726, "formation_energy_ev_per_atom": -1.676, "static_dielectric_constant": 8.274, "refractive_index": 1.9, "tauc_gap_ev": 4.837, "bulk_modulus_gpa": 150.985, "shear_modulus_gpa": 84.635, "electronic_dielectric_constant": 3.523, "hse06_gap_between_levels_at_gamma_ev": 4.48, "failures": [], "structure_from_the_learned_potential": {"cubic_cell_side_angstrom": 10.376, "positions_angstrom": {"Al": [[9.647, 0.151, 4.685], [1.792, 9.751, 5.359], [6.691, 9.431, 7.726], [9.126, 8.278, 0.931], [4.369, 10.363, 2.684], [3.443, 3.48, 4.885], [6.948, 1.008, 10.331], [4.634, 2.667, 9.357]], "B": [[0.892, 2.133, 4.214], [0.461, 1.523, 0.006], [10.308, 2.1, 8.224]], "N": [[7.686, 7.033, 1.261], [8.164, 6.059, 3.837], [0.285, 0.813, 1.249], [8.263, 9.946, 0.311], [5.336, 8.822, 8.926], [7.512, 0.795, 8.518], [10.228, 1.037, 9.11], [1.533, 8.019, 4.721], [6.596, 8.428, 3.712], [5.72, 6.168, 7.636], [5.143, 1.037, 10.103], [4.413, 9.162, 1.235], [1.68, 3.0, 5.148], [2.656, 9.969, 9.339], [9.604, 7.035, 5.941], [0.099, 3.089, 7.453], [0.752, 5.663, 3.78], [8.594, 8.895, 7.997], [2.905, 0.297, 6.522], [4.672, 2.111, 4.834], [7.354, 3.076, 3.692], [4.312, 9.746, 4.527], [7.995, 1.994, 1.173], [3.661, 4.611, 3.222], [2.896, 6.92, 2.565], [3.446, 6.835, 7.785], [1.114, 0.585, 4.063], [1.356, 5.5, 6.451], [0.956, 2.865, 0.101], [0.943, 7.785, 8.002], [8.863, 10.06, 2.943], [4.542, 6.902, 5.043], [3.81, 3.843, 0.201], [6.09, 3.288, 8.256], [1.853, 9.139, 2.173], [9.264, 4.36, 1.943], [6.428, 4.431, 1.257], [10.162, 7.38, 2.218], [1.461, 4.874, 1.315]], "O": [[3.036, 1.067, 2.25], [7.658, 2.451, 6.261], [6.19, 0.588, 3.151], [9.473, 4.302, 5.302], [0.062, 8.836, 10.161], [6.096, 8.614, 6.329], [4.02, 4.561, 6.104], [5.579, 6.365, 2.67], [5.133, 2.565, 2.296], [5.591, 0.787, 6.891], [0.072, 9.662, 6.149], [7.551, 5.407, 9.345], [3.189, 2.213, 8.422], [7.642, 5.085, 6.613], [5.266, 6.451, 10.228], [2.452, 7.616, 10.338], [9.731, 1.965, 4.719], [0.86, 2.762, 2.914], [1.777, 5.105, 9.032], [7.912, 10.375, 5.205]], "Si": [[4.49, 9.847, 10.016], [1.491, 8.619, 9.439], [4.403, 6.039, 6.562], [8.98, 0.606, 1.533], [7.065, 7.028, 2.872], [4.764, 3.96, 1.598], [0.801, 6.602, 5.267], [8.467, 2.948, 4.99], [0.734, 3.917, 6.175], [6.756, 5.9, 0.327], [3.042, 8.212, 1.374], [6.748, 4.899, 7.995], [2.803, 0.716, 8.11], [2.114, 5.354, 2.727], [8.546, 5.795, 5.503], [1.218, 7.852, 3.048], [4.387, 0.661, 5.696], [4.894, 7.161, 8.768], [9.888, 8.326, 7.083], [9.591, 5.864, 2.797], [5.888, 2.172, 3.665], [1.857, 6.282, 7.909], [1.566, 0.425, 2.391], [2.142, 4.155, 10.287], [4.247, 6.26, 3.524], [7.389, 9.91, 3.752], [8.89, 10.199, 9.061], [7.751, 3.493, 1.963], [5.351, 8.43, 4.956], [0.389, 3.559, 1.598], [6.733, 1.909, 7.47]]}}, "structure_relaxed_by_dft": {"cubic_cell_side_angstrom": 10.358, "positions_angstrom": {"Al": [[9.631, 0.151, 4.702], [1.788, 9.732, 5.35], [6.683, 9.429, 7.707], [9.103, 8.245, 0.89], [4.365, 10.349, 2.696], [3.429, 3.471, 4.899], [6.951, 0.993, 10.301], [4.634, 2.675, 9.342]], "B": [[0.881, 2.124, 4.226], [0.49, 1.506, 10.352], [10.266, 2.106, 8.204]], "N": [[7.663, 7.019, 1.246], [8.143, 6.052, 3.815], [0.287, 0.809, 1.239], [8.254, 9.919, 0.313], [5.333, 8.816, 8.918], [7.515, 0.782, 8.496], [10.246, 1.015, 9.067], [1.526, 8.015, 4.704], [6.572, 8.416, 3.701], [5.727, 6.163, 7.62], [5.147, 1.047, 10.082], [4.421, 9.149, 1.251], [1.671, 2.99, 5.16], [2.659, 9.96, 9.33], [9.58, 7.021, 5.933], [0.023, 3.141, 7.473], [0.752, 5.692, 3.751], [8.565, 8.855, 7.99], [2.88, 0.314, 6.518], [4.666, 2.108, 4.838], [7.349, 3.083, 3.681], [4.293, 9.724, 4.533], [7.984, 1.982, 1.161], [3.647, 4.592, 3.231], [2.902, 6.905, 2.553], [3.452, 6.831, 7.771], [1.105, 0.582, 4.062], [1.36, 5.497, 6.436], [0.979, 2.845, 0.1], [0.946, 7.773, 7.981], [8.847, 10.072, 2.969], [4.535, 6.876, 5.033], [3.81, 3.846, 0.204], [6.087, 3.281, 8.244], [1.845, 9.121, 2.163], [9.246, 4.355, 1.919], [6.419, 4.418, 1.24], [10.136, 7.372, 2.179], [1.458, 4.865, 1.301]], "O": [[3.035, 1.068, 2.253], [7.624, 2.43, 6.235], [6.177, 0.587, 3.176], [9.467, 4.306, 5.274], [0.048, 8.831, 10.107], [6.085, 8.585, 6.327], [4.018, 4.543, 6.118], [5.566, 6.343, 2.66], [5.137, 2.558, 2.298], [5.573, 0.767, 6.896], [0.072, 9.647, 6.16], [7.555, 5.389, 9.32], [3.18, 2.232, 8.413], [7.611, 5.048, 6.565], [5.26, 6.434, 10.199], [2.458, 7.609, 10.317], [9.71, 1.958, 4.751], [0.834, 2.765, 2.926], [1.783, 5.101, 9.007], [7.9, 10.327, 5.242]], "Si": [[4.497, 9.839, 10.014], [1.499, 8.613, 9.412], [4.404, 6.027, 6.555], [8.967, 0.596, 1.537], [7.047, 7.02, 2.859], [4.76, 3.949, 1.593], [0.798, 6.6, 5.258], [8.451, 2.954, 4.986], [0.727, 3.913, 6.187], [6.747, 5.881, 0.316], [3.044, 8.206, 1.374], [6.743, 4.885, 7.97], [2.779, 0.736, 8.107], [2.108, 5.34, 2.71], [8.524, 5.788, 5.479], [1.204, 7.826, 3.032], [4.369, 0.659, 5.697], [4.896, 7.161, 8.746], [9.864, 8.305, 7.077], [9.566, 5.862, 2.768], [5.883, 2.177, 3.676], [1.863, 6.279, 7.889], [1.559, 0.423, 2.389], [2.141, 4.145, 10.259], [4.238, 6.237, 3.517], [7.381, 9.891, 3.775], [8.904, 10.153, 9.049], [7.739, 3.481, 1.944], [5.336, 8.411, 4.954], [0.389, 3.543, 1.591], [6.725, 1.898, 7.462]]}}, "run_times": ["melt and quench on the learned potential PET-MAD-S 1.6 (with VASP's single points, to correct its pressure), 6 runs (99 to 101 atoms): 6,069 to 8,534 s each on 4 vCPUs (AMD EPYC, Intel Xeon).", "r²SCAN+rVV10 relaxation in VASP, 6 runs (99 to 101 atoms): 168 to 601 s each on 16 vCPUs (AMD EPYC, Intel Xeon).", "r²SCAN response to a field in VASP, 4 runs (99 to 101 atoms): 397 to 1,093 s each on 16 vCPUs (AMD EPYC, Intel Xeon).", "r²SCAN+rVV10 force constants in VASP, 4 runs (99 to 101 atoms): 351 to 1,055 s each on 16 vCPUs (AMD EPYC, Intel Xeon).", "r²SCAN+rVV10 elastic constants in VASP, 6 runs (99 to 101 atoms): 677 to 3,846 s each on 16 vCPUs (AMD EPYC, Intel Xeon).", "HSE06 levels in VASP, 4 runs (99 to 101 atoms): 71 to 164 s each on 16 vCPUs (AMD EPYC, Intel Xeon).", "r²SCAN optical spectrum in VASP, 4 runs (99 to 101 atoms): 468 to 707 s each on 16 vCPUs (AMD EPYC)."]}